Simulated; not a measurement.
{"formula": "YNi4P3", "space_group": "P4/mmm", "property": "electric field gradients and quadrupole couplings", "method": {"name": "r²SCAN", "program": "our DFT code", "known_error": "In our tests on 74 crystals, 83 quadrupole couplings of various elements lay typically 10% from the measured ones, and within 25% four times in five, though small ones can be far off."}, "notes": ["The gradients are for atoms at rest. Vzz is the tensor's principal value of largest size. A coupling is the size of eQVzz/h, for the isotope's tabulated quadrupole moment Q (Stone, IAEA, INDC(NDS)-0833, 2021). A site's number counts its element's sites in the structure's order.", "The gradient at Ni is less sure than the known error says. In our repeats of gradients over 0.3 × 10²¹ V/m² that passed our other checks, our DFT code's and VASP's sizes differed by over a quarter at 17 of 48 sites of Ni and 12 of 44 of Ir, against 4% of all others."], "caution": "Some of these results are doubtful; see the notes after them.", "structure": {"cell": {"a": 3.808, "c": 7.22}, "sites": [["Y", "1a", 0, 0, 0], ["Ni", "4i", 0, 0.5, 0.3236], ["P", "1b", 0, 0, 0.5], ["P", "2h", 0.5, 0.5, 0.1604]], "relaxed_in": "r²SCAN", "starting_structure": "a calculated one from the Alexandria database"}, "values": {"sites": {"Y": {"Vzz_1e21_V_per_m2": -0.7, "asymmetry": 0.0}, "Ni": {"Vzz_1e21_V_per_m2": 1.69, "asymmetry": 0.93, "Vzz_axis": "at right angles to c", "isotope": "61Ni", "quadrupole_coupling_size_MHz": 6.61, "highest_NQR_line_MHz": 3.75}, "P1": {"Vzz_1e21_V_per_m2": 2.29, "asymmetry": 0.0}, "P2": {"Vzz_1e21_V_per_m2": 5.93, "asymmetry": 0.0}}}, "ground_state": {"method": "r²SCAN", "program": "our DFT code", "energy_above_hull_meV_per_atom": 23, "magnetic_order": "none"}, "notes_on_the_results": {"notes": ["By Löwdin's projections, Ni's d orbitals hold 8.92 electrons, and dxy + dx²−y² − (dxz + dyz)/2 − dz² is +0.03, with z along the axis of Vzz. These counts move charge from anions to cations, so they compare only between sites with like neighbours, and to about 0.03 electron. A positive imbalance makes Vzz more positive, but uneven p orbitals, which aren't counted, often outweigh it.", "At Y, P1 and P2, a coarser mesh of k-points may change the gradient by up to a quarter, or by 0.04 × 10²¹ V/m² where it is small.", "Where the asymmetry is near 1, Vzz's sign and axis say little."]}, "run_times": {"this_property": ["Our DFT code, r²SCAN single point with electric field gradients (8 atoms, 3,600 k-points): 12 s on 16 vCPUs (AMD EPYC).", "Our DFT code, r²SCAN single point with electric field gradients (8 atoms, 1,728 k-points): 26 s on 4 vCPUs (AMD EPYC).", "Our DFT code, r²SCAN single point (8 atoms, 810 k-points): 20 s on 4 vCPUs (AMD EPYC).", "Together these used 6.3 vCPU-minutes."]}}